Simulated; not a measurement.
{"formula": "SnO", "space_group": "Pca2_1", "property": "orbital make-up of the electronic states", "method": {"name": "r²SCAN+rVV10, with Löwdin's projections of the states", "program": "our DFT code", "known_error": "In our tests on 61 crystals, our DFT code and VASP agreed within 0.05 eV on a centre and 1 point on a share nine times in ten, but another choice of orbitals often changes a share by 10 to 60% of itself, and typically moves a centre by 0.1 eV, or by 0.3 for an early metal's d and 0.7 for a metal's p."}, "notes": ["Our DFT code projects the states on free atoms' orbitals, made orthogonal by Löwdin's method, and our own script averages over energy, so counts and shares are approximate.", "A shell's centre is the mean energy of the middle 80% of its filled states, over all its element's atoms, and its marks are the means around their 10% and 90% points. Its count includes its share of the bonds, so a formally empty shell has one too.", "What a shell has below the lowest energy that is counted, as in the 2s bands of N, O and F, is left out, so its count can be short.", "Energies are from the valence-band top, and states are counted down to −12 eV, or −17 for Sn 5s. A shell may have gaps between its marks, so its centre is a mean and needn't be a level. Weight in a distant band can pull a mark far out, and the centre too.", "The shares of the highest filled and the lowest empty state are means over any states that are degenerate with them. Those within 0.3 eV can differ, since a flatter band nearby can outweigh that state.", "The rest of the states lies in shells that aren't named, such as most elements' outer s, or in no orbital, as between the atoms.", "These states are calculated without spin–orbit coupling, which would split Sn 5p.", "The remaining notes are on the crystal's structure and ground state.", "The gap in r²SCAN+rVV10 is typically 20 to 30% too narrow, by our tests."], "caution": "The crystal's structure or ground state is in some doubt; see the notes after the results.", "values": {"filled_shells": {"Sn 5s": {"electrons_per_atom": 1.5, "centre_eV": -4.76, "lower_mark_eV": -8.1, "upper_mark_eV": -0.9}, "Sn 5p": {"electrons_per_atom": 1.3, "centre_eV": -3.36, "lower_mark_eV": -6.1, "upper_mark_eV": -1.0}, "O 2p": {"electrons_per_atom": 5.0, "centre_eV": -4.12, "lower_mark_eV": -7.4, "upper_mark_eV": -1.8}}, "shares_within_0.3_eV_of_the_valence_band_top_percent": {"O 2p": 38, "Sn 5s": 38, "Sn 5p": 22, "the rest": 2}, "shares_within_0.3_eV_of_the_conduction_band_bottom_percent": {"Sn 5p": 70, "O 2p": 12, "Sn 5s": 3, "the rest": 15}, "shares_of_the_highest_filled_state_percent": {"Sn 5s": 39, "O 2p": 39, "Sn 5p": 20, "the rest": 2}, "shares_of_the_lowest_empty_state_percent": {"Sn 5p": 72, "O 2p": 12, "the rest": 16}}, "structure": {"cell": {"a": 5.343, "b": 5.617, "c": 5.07}, "sites": [["Sn", "4a", 0.0211, 0.2296, 0], ["O", "4a", 0.1267, 0.1008, 0.3729]], "relaxed_in": "r²SCAN+rVV10", "starting_structure": "a calculated one from the Alexandria database"}, "ground_state": {"method": "r²SCAN+rVV10", "program": "our DFT code", "energy_above_hull_meV_per_atom": 59, "magnetic_order": "none"}, "notes_on_the_results": {"notes": ["The remaining notes are on the crystal's structure and ground state.", "Another structure of this formula, a measured one (COD 1100021) in space group P4/nmm, lies 20 meV per atom below the crystal."]}, "run_times": {"this_property": ["Our DFT code, r²SCAN+rVV10 single point with density of states (8 atoms, 5×5×5 k-mesh, 1,210-point k-mesh for the density of states): 22 s on 16 vCPUs (AMD EPYC)."]}}